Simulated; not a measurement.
{"formula": "NbOBr3", "space_group": "P-42_1m", "property": "large polarons", "method": {"name": "r²SCAN+rVV10, by Fröhlich's model and Feynman's solution of it, from the band masses, the Born charges and the vibrations at Γ, with the response to a field in r²SCAN", "program": "dft", "known_error": "In our tests on six simple semiconductors and halides, the electrons' coupling lay within 20% of the value that follows from measurements in five (listed by Devreese, arXiv:cond-mat/0004497) and was half of it in CuCl (whose measured phonon we took from memory), and holes, edges of d or f bands and compounds of Pb, Bi or Po weren't tested."}, "notes": ["Spin–orbit coupling is left out. Where an edge is made of the levels of Br, other than s levels, it can change that carrier's mass severalfold, and the other values change with the mass.", "Masses are in electron masses, at the polar phonons' energy from each band edge, and α is the Fröhlich coupling. The model leaves out short-range forces, which can trap a carrier whatever its α.", "The remaining notes are on the crystal's structure and ground state.", "The gap of a halide in r²SCAN+rVV10 is typically 25 to 35% too narrow, by our tests."], "values": {"electron_frohlich_coupling": 3.54, "electron_polaron_binding_meV": 193, "electron_polaron_mass_m_e": null, "hole_frohlich_coupling": 2.75, "hole_polaron_binding_meV": 129, "hole_polaron_mass_m_e": 6.7, "mean_longitudinal_polar_phonon_meV": 50}, "structure": {"cell": {"a": 11.576, "c": 3.884}, "sites": [["Nb", "4e", 0.1255, 0.6255, 0.204], ["O", "4e", 0.1153, 0.6153, 0.7458], ["Br", "4e", 0.3933, 0.8933, 0.7381], ["Br", "8f", 0.1058, 0.8346, 0.2532]], "relaxed_in": "r²SCAN+rVV10", "starting_structure": "a calculated one from the Materials Project"}, "ground_state": {"method": "r²SCAN+rVV10", "program": "dft", "energy_above_hull_meV_per_atom": 0, "magnetic_order": "none"}, "notes_on_the_results": {"notes": ["ε∞ is 4.63 and ε₀ is 7.76, and 1/ε∞ − 1/ε₀, as a mean over directions, is 0.0850. The longitudinal polar modes that screen most lie between 17 and 98 meV. One mean stands for them only roughly.", "Electrons, at Γ: the conductivity mass is 6.4, and α uses ⟨√m⟩² = 5.6. Summed over the polar modes, α is 3.54, and with a mean phonon of 52 meV the length √(ħ/2mω) is 3.6 Å. The polaron is bound by 193 meV, and its mass is 15. So heavy a carrier, with so short a length, may really be a small polaron, which this model doesn't describe. By another interpolation of the bands, summed over the whole zone with any other valleys, the conductivity mass is about 5.5 instead, so the polaron's mass counts as no value.", "Holes, at Γ: the conductivity mass is 2.3, and α uses ⟨√m⟩² = 3.9, over 2 bands. Summed over the polar modes, α is 2.75, and with a mean phonon of 45 meV the length √(ħ/2mω) is 4.7 Å. The polaron is bound by 129 meV, and its mass is 6.7. With the band's anisotropy, the coupling adds to the polaron's mass, to first order, as α = 4.89 would in a round band. The bands' mixing, which is left out, would make the polaron heavier. By direction and band, the masses run from about 0.71 to 19 or more, so one mass stands for them only roughly. So heavy a carrier, with so short a length, may really be a small polaron, which this model doesn't describe.", "Each band within 0.12 eV of an edge is calculated out to 0.4 Å⁻¹ from it, and interpolated smoothly between the calculated directions. The conductivity mass is from the carriers' mean squared speed in those bands, by Boltzmann's weights. Their kT is set to two fifths of the phonons' energy, so that a parabolic band's current would be carried at that energy.", "For the coupling and the range of masses, a band is taken as a parabola in each direction, which understates α and the polaron's mass where it flattens further out. Where it doesn't reach the phonons' energy, the parabola is fitted where it comes nearest to that, and is rough. In the coupling, a split-off band counts by its Boltzmann factor at 300 K, or is left out if it's over 0.04 eV away and flat in some direction. A polaron's mass is the conductivity mass times the factor that Feynman's whole solution gives for the ellipsoid that best fits its band."]}, "run_times": {"this_property": ["r²SCAN+rVV10 finite-difference Γ-point phonons with their ground state (20 atoms, 32 k-points): 1.7 min on 16 vCPUs (AMD EPYC).", "r²SCAN DFPT permittivity and Born charges with their ground state (20 atoms, 32 k-points, further k-points of its own for the field's response): 31 s on 16 vCPUs (AMD EPYC).", "r²SCAN+rVV10 single point with band energies (20 atoms, 16 k-points, bands at 49 k-points): 21 s on 16 vCPUs (AMD EPYC).", "r²SCAN+rVV10 single point with band energies (20 atoms, 16 k-points, bands at 5 k-points): 15 s on 4 vCPUs (AMD EPYC).", "r²SCAN+rVV10 single point with band energies (20 atoms, 16 k-points, bands at 169 k-points): 32 s on 16 vCPUs (Intel Xeon).", "Together these used 51 vCPU-minutes."]}}